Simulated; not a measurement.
{"material": "amorphous Zr₀.₈Y₀.₂O₁.₆₃N₀.₁₈ on GaN", "family": "amorphous insulators on GaN and silicon carbide", "design": {"channel": "GaN", "host": "Zr", "guest": "Y", "share": 0.2, "nitrogen": 0.1}, "what": "one periodic stack of amorphous Zr₀.₈Y₀.₂O₁.₆₃N₀.₁₈ and GaN(0001), with two interfaces", "formula": "Ga120Y8Zr32H18N128O73", "method": "Quenched from the melt with the learned potential PET-MAD, and partly relaxed in r²SCAN with the channel's inner planes held. The barriers use this stack's line-up, HSE06 edges for the channel, and dielectric-dependent PBE0 edges for the vibrating glass. The channel is two mirrored halves, whose backs are capped with hydrogen and face each other across a gap.", "check_against_measurements": {"summary": "Barriers for holes were compared with 18 photoemission values from three groups, mostly of simple oxides on GaN. A change of insulator within one group's values was 0.63 eV off, against 1.03 eV for predicting no change, but among the metal oxides alone it was hardly better than predicting no change. Barriers for electrons failed the same check (1.6 eV off, no better than no change), and oxynitrides, the interface's own dipole and the other properties are unchecked.", "properties": {"barrier for holes": {"bar": "missed, with an error in a change of 0.63 eV, where 0.5 was allowed and predicting no change gives 1.03", "least_change_taken_as_resolved": "0.65 eV"}}, "failed": {"barrier for electrons": "an error in a change of 1.63 eV, against a bar of 0.50 and 1.60 for predicting no change"}}, "known_limit": "Against 12 measured cases on GaN and SiC, ten of this method's conduction edges were within about 0.8 eV, as often high as low. MgO's was about 3 eV too low, and that of an oxide of Al and Ti 1.5 eV too high. So a change in the barrier for electrons between insulators was no better than predicting none.", "caveats": ["By our own rule, a cell is partly crystallised if its cations' strongest Bragg peak is over half a perfect crystal's. Glassy ones have 0.15 to 0.4 of it, and some lie between.", "The hybrid's gaps of these glasses can miss those of real films by about 2 eV either way. Silica's is 9.9 eV against a measured 8.9 (Afanas'ev and Stesmans, 2000), and MgO's barriers on GaN are 2.3 eV for holes and 0.1 for electrons, against a measured 1.2 and 2.8 (Supardan and colleagues, 2019)."], "against_photoemission": "This very pair wasn't compared. In the check's ZrO₂ on GaN, the insulator's conduction edge over the channel's valence edge is 0.32 eV below one group's measured value, and the barrier for holes is 0.75 eV above one group's measured value. Nitrogen moves the valence edge, and this design may miss by another amount.", "quench_ps": 13.8, "partly_crystallised": false, "strongest_bragg_peak_of_the_cations": 0.269, "barriers_ev": {"electrons": 1.323, "holes": 0.291}, "r2scan_gap_at_one_k_point_ev": 1.85, "largest_force_left_ev_angstrom": 0.246, "structure_from_learned_potential": {"lattice_angstrom": [[9.567, 5.524, 0.0], [-9.567, 5.524, 0.0], [0.0, 0.0, 47.158]], "sites_fractional": [["Ga", 0.0013, 0.5019, 0.5948], ["Ga", 0.1723, 0.8379, 0.5969], ["Ga", 0.0122, 0.0076, 0.5959], ["Ga", 0.1747, 0.3373, 0.5934], ["Ga", 0.336, 0.6686, 0.5952], ["Ga", 0.3394, 0.1704, 0.5955], ["Ga", 0.5036, 0.5029, 0.5947], ["Ga", 0.667, 0.8347, 0.5864], ["Ga", 0.5011, 0.0044, 0.5964], ["Ga", 0.6691, 0.333, 0.5953], ["Ga", 0.838, 0.6687, 0.5963], ["Ga", 0.8319, 0.1667, 0.5947], ["N", 0.1689, 0.6686, 0.5823], ["N", 0.3351, 0.0017, 0.5814], ["N", 0.1733, 0.1715, 0.5806], ["N", 0.3392, 0.5054, 0.5806], ["N", 0.5004, 0.8361, 0.5807], ["N", 0.5049, 0.3374, 0.5815], ["N", 0.6713, 0.6688, 0.5809], ["N", 0.8381, 0.0021, 0.5819], ["N", 0.6682, 0.1673, 0.5808], ["N", 0.8353, 0.5017, 0.5817], ["N", 0.0045, 0.8358, 0.582], ["N", 0.0019, 0.3338, 0.5821], ["Ga", 0.1667, 0.6675, 0.5404], ["Ga", 0.333, 1.0, 0.5404], ["Ga", 0.168, 0.1671, 0.5397], ["Ga", 0.3343, 0.501, 0.5396], ["Ga", 0.4977, 0.8339, 0.539], ["Ga", 0.5003, 0.3331, 0.5402], ["Ga", 0.6674, 0.6646, 0.539], ["Ga", 0.8364, 0.0024, 0.5392], ["Ga", 0.6663, 0.1666, 0.5399], ["Ga", 0.8333, 0.4999, 0.5402], ["Ga", 0.001, 0.8334, 0.5406], ["Ga", 0.0004, 0.3338, 0.5401], ["N", 0.0, 0.5, 0.5263], ["N", 0.1667, 0.8333, 0.5263], ["N", 0.0, 0.0, 0.5263], ["N", 0.1667, 0.3333, 0.5263], ["N", 0.3333, 0.6667, 0.5263], ["N", 0.3333, 0.1667, 0.5263], ["N", 0.5, 0.5, 0.5263], ["N", 0.6667, 0.8333, 0.5263], ["N", 0.5, 0.0, 0.5263], ["N", 0.6667, 0.3333, 0.5263], ["N", 0.8333, 0.6667, 0.5263], ["N", 0.8333, 0.1667, 0.5263], ["Ga", 0.0, 0.5, 0.4848], ["Ga", 0.1667, 0.8333, 0.4848], ["Ga", 0.0, 0.0, 0.4848], ["Ga", 0.1667, 0.3333, 0.4848], ["Ga", 0.3333, 0.6667, 0.4848], ["Ga", 0.3333, 0.1667, 0.4848], ["Ga", 0.5, 0.5, 0.4848], ["Ga", 0.6667, 0.8333, 0.4848], ["Ga", 0.5, 0.0, 0.4848], ["Ga", 0.6667, 0.3333, 0.4848], ["Ga", 0.8333, 0.6667, 0.4848], ["Ga", 0.8333, 0.1667, 0.4848], ["N", 0.1667, 0.6667, 0.4712], ["N", 0.3333, 1.0, 0.4712], ["N", 0.1667, 0.1667, 0.4712], ["N", 0.3333, 0.5, 0.4712], ["N", 0.5, 0.8333, 0.4712], ["N", 0.5, 0.3333, 0.4712], ["N", 0.6667, 0.6667, 0.4712], ["N", 0.8333, 1.0, 0.4712], ["N", 0.6667, 0.1667, 0.4712], ["N", 0.8333, 0.5, 0.4712], ["N", 0.0, 0.8333, 0.4712], ["N", 1.0, 0.3333, 0.4712], ["Ga", 0.1667, 0.6667, 0.4297], ["Ga", 0.3333, 1.0, 0.4297], ["Ga", 0.1667, 0.1667, 0.4297], ["Ga", 0.3333, 0.5, 0.4297], ["Ga", 0.5, 0.8333, 0.4297], ["Ga", 0.5, 0.3333, 0.4297], ["Ga", 0.6667, 0.6667, 0.4297], ["Ga", 0.8333, 1.0, 0.4297], ["Ga", 0.6667, 0.1667, 0.4297], ["Ga", 0.8333, 0.5, 0.4297], ["Ga", 0.0, 0.8333, 0.4297], ["Ga", 1.0, 0.3333, 0.4297], ["N", 0.0, 0.5, 0.4162], ["N", 0.1667, 0.8333, 0.4162], ["N", 0.0, 0.0, 0.4162], ["N", 0.1667, 0.3333, 0.4162], ["N", 0.3333, 0.6667, 0.4162], ["N", 0.3333, 0.1667, 0.4162], ["N", 0.5, 0.5, 0.4162], ["N", 0.6667, 0.8333, 0.4162], ["N", 0.5, 0.0, 0.4162], ["N", 0.6667, 0.3333, 0.4162], ["N", 0.8333, 0.6667, 0.4162], ["N", 0.8333, 0.1667, 0.4162], ["Ga", 0.0, 0.5, 0.3747], ["Ga", 0.1667, 0.8333, 0.3747], ["Ga", 0.0, 0.0, 0.3747], ["Ga", 0.1667, 0.3333, 0.3747], ["Ga", 0.3333, 0.6667, 0.3747], ["Ga", 0.3333, 0.1667, 0.3747], ["Ga", 0.5, 0.5, 0.3747], ["Ga", 0.6667, 0.8333, 0.3747], ["Ga", 0.5, 0.0, 0.3747], ["Ga", 0.6667, 0.3333, 0.3747], ["Ga", 0.8333, 0.6667, 0.3747], ["Ga", 0.8333, 0.1667, 0.3747], ["N", 0.1667, 0.6667, 0.3611], ["N", 0.3333, 1.0, 0.3611], ["N", 0.1667, 0.1667, 0.3611], ["N", 0.3333, 0.5, 0.3611], ["N", 0.5, 0.8333, 0.3611], ["N", 0.5, 0.3333, 0.3611], ["N", 0.6667, 0.6667, 0.3611], ["N", 0.8333, 1.0, 0.3611], ["N", 0.6667, 0.1667, 0.3611], ["N", 0.8333, 0.5, 0.3611], ["N", 0.0, 0.8333, 0.3611], ["N", 1.0, 0.3333, 0.3611], ["H", 0.3333, 1.0, 0.3395], ["H", 0.1667, 0.1667, 0.3395], ["H", 0.3333, 0.5, 0.3395], ["H", 0.5, 0.8333, 0.3395], ["H", 0.6667, 0.6667, 0.3395], ["H", 0.6667, 0.1667, 0.3395], ["H", 0.8333, 0.5, 0.3395], ["H", 0.0, 0.8333, 0.3395], ["H", 1.0, 0.3333, 0.3395], ["Ga", 0.0001, 0.5023, 0.0002], ["Ga", 0.1711, 0.8365, 0.0022], ["Ga", 0.0031, 0.0052, 0.9988], ["Ga", 0.1664, 0.3373, 0.0002], ["Ga", 0.3377, 0.6713, 0.0004], ["Ga", 0.3321, 0.1603, 0.9995], ["Ga", 0.5005, 0.502, 0.0074], ["Ga", 0.6696, 0.8405, 0.9973], ["Ga", 0.5046, 0.0036, 0.0004], ["Ga", 0.665, 0.338, 0.9999], ["Ga", 0.8397, 0.6704, 0.9991], ["Ga", 0.8344, 0.1726, 0.9985], ["N", 0.1686, 0.6665, 0.0139], ["N", 0.3384, 0.0011, 0.0148], ["N", 0.1705, 0.1706, 0.0127], ["N", 0.3338, 0.502, 0.0146], ["N", 0.5052, 0.8371, 0.0134], ["N", 0.4954, 0.332, 0.0142], ["N", 0.6698, 0.6716, 0.0118], ["N", 0.8348, 0.0052, 0.0126], ["N", 0.6683, 0.1718, 0.0133], ["N", 0.8333, 0.5036, 0.014], ["N", 0.0035, 0.8388, 0.0137], ["N", 0.9987, 0.3353, 0.0137], ["Ga", 0.1666, 0.6661, 0.0552], ["Ga", 0.3344, 0.0003, 0.0556], ["Ga", 0.1671, 0.1669, 0.0545], ["Ga", 0.3315, 0.4999, 0.0561], ["Ga", 0.5012, 0.8341, 0.0548], ["Ga", 0.4993, 0.3311, 0.0559], ["Ga", 0.6695, 0.6699, 0.0551], ["Ga", 0.8338, 0.0013, 0.0542], ["Ga", 0.6675, 0.1672, 0.0547], ["Ga", 0.8336, 0.5006, 0.055], ["Ga", 0.0006, 0.8346, 0.055], ["Ga", 0.9989, 0.3332, 0.0549], ["N", 0.0, 0.5, 0.0686], ["N", 0.1667, 0.8333, 0.0686], ["N", 0.0, 0.0, 0.0686], ["N", 0.1667, 0.3333, 0.0686], ["N", 0.3333, 0.6667, 0.0686], ["N", 0.3333, 0.1667, 0.0686], ["N", 0.5, 0.5, 0.0686], ["N", 0.6667, 0.8333, 0.0686], ["N", 0.5, 0.0, 0.0686], ["N", 0.6667, 0.3333, 0.0686], ["N", 0.8333, 0.6667, 0.0686], ["N", 0.8333, 0.1667, 0.0686], ["Ga", 0.0, 0.5, 0.1101], ["Ga", 0.1667, 0.8333, 0.1101], ["Ga", 0.0, 0.0, 0.1101], ["Ga", 0.1667, 0.3333, 0.1101], ["Ga", 0.3333, 0.6667, 0.1101], ["Ga", 0.3333, 0.1667, 0.1101], ["Ga", 0.5, 0.5, 0.1101], ["Ga", 0.6667, 0.8333, 0.1101], ["Ga", 0.5, 0.0, 0.1101], ["Ga", 0.6667, 0.3333, 0.1101], ["Ga", 0.8333, 0.6667, 0.1101], ["Ga", 0.8333, 0.1667, 0.1101], ["N", 0.1667, 0.6667, 0.1237], ["N", 0.3333, 1.0, 0.1237], ["N", 0.1667, 0.1667, 0.1237], ["N", 0.3333, 0.5, 0.1237], ["N", 0.5, 0.8333, 0.1237], ["N", 0.5, 0.3333, 0.1237], ["N", 0.6667, 0.6667, 0.1237], ["N", 0.8333, 1.0, 0.1237], ["N", 0.6667, 0.1667, 0.1237], ["N", 0.8333, 0.5, 0.1237], ["N", 0.0, 0.8333, 0.1237], ["N", 1.0, 0.3333, 0.1237], ["Ga", 0.1667, 0.6667, 0.1652], ["Ga", 0.3333, 1.0, 0.1652], ["Ga", 0.1667, 0.1667, 0.1652], ["Ga", 0.3333, 0.5, 0.1652], ["Ga", 0.5, 0.8333, 0.1652], ["Ga", 0.5, 0.3333, 0.1652], ["Ga", 0.6667, 0.6667, 0.1652], ["Ga", 0.8333, 1.0, 0.1652], ["Ga", 0.6667, 0.1667, 0.1652], ["Ga", 0.8333, 0.5, 0.1652], ["Ga", 0.0, 0.8333, 0.1652], ["Ga", 1.0, 0.3333, 0.1652], ["N", 0.0, 0.5, 0.1788], ["N", 0.1667, 0.8333, 0.1788], ["N", 0.0, 0.0, 0.1788], ["N", 0.1667, 0.3333, 0.1788], ["N", 0.3333, 0.6667, 0.1788], ["N", 0.3333, 0.1667, 0.1788], ["N", 0.5, 0.5, 0.1788], ["N", 0.6667, 0.8333, 0.1788], ["N", 0.5, 0.0, 0.1788], ["N", 0.6667, 0.3333, 0.1788], ["N", 0.8333, 0.6667, 0.1788], ["N", 0.8333, 0.1667, 0.1788], ["Ga", 0.0, 0.5, 0.2203], ["Ga", 0.1667, 0.8333, 0.2203], ["Ga", 0.0, 0.0, 0.2203], ["Ga", 0.1667, 0.3333, 0.2203], ["Ga", 0.3333, 0.6667, 0.2203], ["Ga", 0.3333, 0.1667, 0.2203], ["Ga", 0.5, 0.5, 0.2203], ["Ga", 0.6667, 0.8333, 0.2203], ["Ga", 0.5, 0.0, 0.2203], ["Ga", 0.6667, 0.3333, 0.2203], ["Ga", 0.8333, 0.6667, 0.2203], ["Ga", 0.8333, 0.1667, 0.2203], ["N", 0.1667, 0.6667, 0.2339], ["N", 0.3333, 1.0, 0.2339], ["N", 0.1667, 0.1667, 0.2339], ["N", 0.3333, 0.5, 0.2339], ["N", 0.5, 0.8333, 0.2339], ["N", 0.5, 0.3333, 0.2339], ["N", 0.6667, 0.6667, 0.2339], ["N", 0.8333, 1.0, 0.2339], ["N", 0.6667, 0.1667, 0.2339], ["N", 0.8333, 0.5, 0.2339], ["N", 0.0, 0.8333, 0.2339], ["N", 1.0, 0.3333, 0.2339], ["H", 0.3333, 1.0, 0.2555], ["H", 0.1667, 0.1667, 0.2555], ["H", 0.3333, 0.5, 0.2555], ["H", 0.5, 0.8333, 0.2555], ["H", 0.6667, 0.6667, 0.2555], ["H", 0.6667, 0.1667, 0.2555], ["H", 0.8333, 0.5, 0.2555], ["H", 0.0, 0.8333, 0.2555], ["H", 1.0, 0.3333, 0.2555], ["N", 0.8326, 0.6681, 0.6366], ["Zr", 0.6614, 0.1569, 0.6603], ["O", 0.1893, 0.5959, 0.8516], ["O", 0.7416, 0.7042, 0.9044], ["O", 0.3174, 0.4314, 0.8404], ["O", 0.3668, 0.021, 0.7749], ["O", 0.853, 0.019, 0.9139], ["O", 0.8706, 0.2782, 0.6862], ["O", 0.1684, 0.4329, 0.682], ["O", 0.3473, 0.1283, 0.9612], ["O", 0.2459, 0.7512, 0.7391], ["O", 0.9263, 0.2708, 0.8424], ["O", 0.5633, 0.1632, 0.8368], ["Zr", 0.044, 0.6977, 0.9354], ["O", 0.6712, 0.0621, 0.7997], ["Zr", 0.7717, 0.5754, 0.8815], ["O", 0.6364, 0.3918, 0.9056], ["O", 0.8079, 0.9389, 0.8511], ["Zr", 0.3105, 0.3702, 0.8819], ["O", 0.2629, 0.4441, 0.7336], ["O", 0.7235, 0.2016, 0.9066], ["Zr", 0.26, 0.5254, 0.933], ["O", 0.6531, 0.5926, 0.8483], ["O", 0.6392, 0.2843, 0.6901], ["Zr", 0.8675, 0.8561, 0.6532], ["Zr", 0.302, 0.5787, 0.8156], ["Zr", 0.9973, 0.6602, 0.6618], ["O", 0.0049, 0.0231, 0.9602], ["O", 0.1808, 0.836, 0.6367], ["O", 0.0781, 0.3909, 0.9093], ["O", 0.5772, 0.977, 0.6861], ["Zr", 0.9783, 0.1236, 0.8469], ["Y", 0.4457, 0.9554, 0.8142], ["O", 0.766, 0.3922, 0.8589], ["Y", 0.0605, 0.6695, 0.7703], ["O", 0.0125, 0.8496, 0.6787], ["O", 0.3086, 0.9611, 0.6877], ["Zr", 0.5966, 0.8322, 0.7089], ["O", 0.6687, 0.3194, 0.6343], ["Zr", 0.3591, 0.5198, 0.6592], ["N", 0.3344, 0.3647, 0.9252], ["Zr", 0.3561, 0.7584, 0.8803], ["O", 0.1972, 0.8368, 0.9635], ["Zr", 0.3576, 0.945, 0.9344], ["O", 0.4951, 0.579, 0.8017], ["O", 0.1528, 0.4271, 0.7926], ["Zr", 0.6582, 0.6063, 0.7701], ["Zr", 0.5854, 0.2242, 0.8773], ["O", 0.6926, 0.7543, 0.7395], ["Zr", 0.3379, 0.3114, 0.7194], ["O", 0.3035, 0.8751, 0.8527], ["Zr", 0.6876, 0.0177, 0.9313], ["O", 0.5237, 0.4402, 0.7478], ["O", 0.7381, 0.3136, 0.7543], ["Zr", 0.7335, 0.9786, 0.7712], ["O", 0.1642, 0.6769, 0.6819], ["O", 0.6968, 0.8673, 0.958], ["O", 0.4262, 0.1211, 0.9089], ["O", 0.031, 0.8514, 0.9173], ["Y", 0.64, 0.4573, 0.6638], ["O", 0.9821, 0.5108, 0.9611], ["O", 0.1084, 0.9082, 0.7444], ["O", 0.0618, 0.0971, 0.8123], ["Zr", 0.374, 0.8443, 0.6624], ["Zr", 0.468, 0.2909, 0.9352], ["O", 0.7732, 0.8571, 0.6893], ["Y", 0.7851, 0.3285, 0.8151], ["O", 0.1039, 0.856, 0.8029], ["O", 0.4527, 0.4426, 0.6869], ["O", 0.2649, 0.7303, 0.8008], ["N", 0.4158, 0.6894, 0.6903], ["O", 0.9742, 0.5499, 0.8098], ["Zr", 0.8174, 0.3834, 0.7158], ["O", 0.3533, 0.6779, 0.6343], ["O", 0.3604, 0.6606, 0.9626], ["Zr", 0.0116, 0.336, 0.6538], ["O", 0.4818, 0.7745, 0.8386], ["Zr", 0.0903, 0.3186, 0.7579], ["O", 0.8727, 0.7036, 0.9608], ["N", 0.0249, 0.0215, 0.6356], ["O", 0.9039, 0.1395, 0.7566], ["O", 0.5191, 0.9957, 0.9604], ["Zr", 0.2984, 0.9559, 0.7314], ["Y", 0.0618, 0.1948, 0.9298], ["Zr", 0.4795, 0.4005, 0.8251], ["O", 0.2067, 0.1706, 0.6912], ["O", 0.1513, 0.3619, 0.9624], ["O", 0.4, 0.1711, 0.7292], ["Y", 0.8919, 0.7765, 0.7203], ["O", 0.3405, 0.1701, 0.634], ["Y", 0.5286, 0.2558, 0.7665], ["O", 0.5078, 0.9196, 0.9058], ["Zr", 0.8006, 0.3608, 0.938], ["O", 0.6449, 0.4328, 0.7993], ["O", 0.8516, 0.6442, 0.7583], ["Zr", 0.8599, 0.8462, 0.9338], ["Zr", 0.6592, 0.7671, 0.8337], ["O", 0.8216, 0.1908, 0.9582], ["O", 0.1856, 0.1988, 0.7555], ["O", 0.5115, 0.5206, 0.6336], ["Zr", 0.2016, 0.0442, 0.661], ["O", 0.8323, 0.1713, 0.6346], ["N", 0.2294, 0.7306, 0.9142], ["Zr", 0.2203, 0.5892, 0.7135], ["O", 0.3607, 0.2277, 0.8019], ["O", 0.9661, 0.6685, 0.8634], ["Y", 0.9902, 0.4497, 0.8741], ["O", 0.9966, 0.4944, 0.6356], ["O", 0.3637, 0.5807, 0.8929], ["Zr", 0.1112, 0.7317, 0.834], ["O", 0.9046, 0.528, 0.9099], ["O", 0.0278, 0.4644, 0.7371], ["O", 0.7353, 0.816, 0.7943], ["N", 0.8514, 0.5688, 0.6951], ["N", 0.647, 0.3558, 0.961], ["O", 0.4492, 0.3149, 0.8653], ["N", 0.5047, 0.0008, 0.6354], ["Zr", 0.1822, 0.0597, 0.7859], ["O", 0.119, 0.1956, 0.8794], ["O", 0.5783, 0.9228, 0.7445], ["O", 0.1887, 0.3661, 0.6323]]}, "structure_after_r2scan": {"lattice_angstrom": [[9.567, 5.524, 0.0], [-9.567, 5.524, 0.0], [0.0, 0.0, 47.158]], "sites_fractional": [["Ga", 0.9998, 0.4993, 0.5951], ["Ga", 0.1703, 0.8355, 0.5972], ["Ga", 0.0103, 0.0051, 0.5964], ["Ga", 0.1723, 0.3352, 0.5937], ["Ga", 0.3345, 0.6664, 0.5955], ["Ga", 0.3371, 0.1683, 0.596], ["Ga", 0.5018, 0.5009, 0.5951], ["Ga", 0.6652, 0.8332, 0.5866], ["Ga", 0.4986, 0.0017, 0.5968], ["Ga", 0.6672, 0.3305, 0.5958], ["Ga", 0.8368, 0.6662, 0.5965], ["Ga", 0.8299, 0.1644, 0.5948], ["N", 0.1673, 0.6664, 0.5824], ["N", 0.3332, 0.0001, 0.5815], ["N", 0.1716, 0.1697, 0.5809], ["N", 0.3374, 0.5033, 0.5808], ["N", 0.4984, 0.8339, 0.5808], ["N", 0.5033, 0.3354, 0.5818], ["N", 0.6696, 0.6671, 0.5811], ["N", 0.8367, 0.0006, 0.5818], ["N", 0.6663, 0.1653, 0.581], ["N", 0.8337, 0.4988, 0.5818], ["N", 0.0031, 0.8338, 0.582], ["N", 0.0001, 0.3319, 0.5819], ["Ga", 0.1665, 0.6673, 0.5406], ["Ga", 0.3327, 0.9999, 0.5406], ["Ga", 0.1679, 0.167, 0.54], ["Ga", 0.3341, 0.5007, 0.5399], ["Ga", 0.4973, 0.8338, 0.5392], ["Ga", 0.5001, 0.3328, 0.5405], ["Ga", 0.6673, 0.6644, 0.5392], ["Ga", 0.8363, 0.0024, 0.5394], ["Ga", 0.666, 0.1665, 0.5402], ["Ga", 0.8331, 0.4995, 0.5404], ["Ga", 0.001, 0.8333, 0.5408], ["Ga", 0.0002, 0.3337, 0.5402], ["N", 0.0, 0.5, 0.5263], ["N", 0.1667, 0.8333, 0.5263], ["N", 0.0, 0.0, 0.5263], ["N", 0.1667, 0.3333, 0.5263], ["N", 0.3333, 0.6667, 0.5263], ["N", 0.3333, 0.1667, 0.5263], ["N", 0.5, 0.5, 0.5263], ["N", 0.6667, 0.8333, 0.5263], ["N", 0.5, 0.0, 0.5263], ["N", 0.6667, 0.3333, 0.5263], ["N", 0.8333, 0.6667, 0.5263], ["N", 0.8333, 0.1667, 0.5263], ["Ga", 0.0, 0.5, 0.4848], ["Ga", 0.1667, 0.8333, 0.4848], ["Ga", 0.0, 0.0, 0.4848], ["Ga", 0.1667, 0.3333, 0.4848], ["Ga", 0.3333, 0.6667, 0.4848], ["Ga", 0.3333, 0.1667, 0.4848], ["Ga", 0.5, 0.5, 0.4848], ["Ga", 0.6667, 0.8333, 0.4848], ["Ga", 0.5, 0.0, 0.4848], ["Ga", 0.6667, 0.3333, 0.4848], ["Ga", 0.8333, 0.6667, 0.4848], ["Ga", 0.8333, 0.1667, 0.4848], ["N", 0.1667, 0.6667, 0.4712], ["N", 0.3333, 1.0, 0.4712], ["N", 0.1667, 0.1667, 0.4712], ["N", 0.3333, 0.5, 0.4712], ["N", 0.5, 0.8333, 0.4712], ["N", 0.5, 0.3333, 0.4712], ["N", 0.6667, 0.6667, 0.4712], ["N", 0.8333, 1.0, 0.4712], ["N", 0.6667, 0.1667, 0.4712], ["N", 0.8333, 0.5, 0.4712], ["N", 0.0, 0.8333, 0.4712], ["N", 1.0, 0.3333, 0.4712], ["Ga", 0.1667, 0.6667, 0.4297], ["Ga", 0.3333, 1.0, 0.4297], ["Ga", 0.1667, 0.1667, 0.4297], ["Ga", 0.3333, 0.5, 0.4297], ["Ga", 0.5, 0.8333, 0.4297], ["Ga", 0.5, 0.3333, 0.4297], ["Ga", 0.6667, 0.6667, 0.4297], ["Ga", 0.8333, 1.0, 0.4297], ["Ga", 0.6667, 0.1667, 0.4297], ["Ga", 0.8333, 0.5, 0.4297], ["Ga", 0.0, 0.8333, 0.4297], ["Ga", 1.0, 0.3333, 0.4297], ["N", 0.0, 0.5, 0.4162], ["N", 0.1667, 0.8333, 0.4162], ["N", 0.0, 0.0, 0.4162], ["N", 0.1667, 0.3333, 0.4162], ["N", 0.3333, 0.6667, 0.4162], ["N", 0.3333, 0.1667, 0.4162], ["N", 0.5, 0.5, 0.4162], ["N", 0.6667, 0.8333, 0.4162], ["N", 0.5, 0.0, 0.4162], ["N", 0.6667, 0.3333, 0.4162], ["N", 0.8333, 0.6667, 0.4162], ["N", 0.8333, 0.1667, 0.4162], ["Ga", 0.0, 0.5, 0.3747], ["Ga", 0.1667, 0.8333, 0.3747], ["Ga", 0.0, 0.0, 0.3747], ["Ga", 0.1667, 0.3333, 0.3747], ["Ga", 0.3333, 0.6667, 0.3747], ["Ga", 0.3333, 0.1667, 0.3747], ["Ga", 0.5, 0.5, 0.3747], ["Ga", 0.6667, 0.8333, 0.3747], ["Ga", 0.5, 0.0, 0.3747], ["Ga", 0.6667, 0.3333, 0.3747], ["Ga", 0.8333, 0.6667, 0.3747], ["Ga", 0.8333, 0.1667, 0.3747], ["N", 0.1667, 0.6667, 0.3611], ["N", 0.3333, 1.0, 0.3611], ["N", 0.1667, 0.1667, 0.3611], ["N", 0.3333, 0.5, 0.3611], ["N", 0.5, 0.8333, 0.3611], ["N", 0.5, 0.3333, 0.3611], ["N", 0.6667, 0.6667, 0.3611], ["N", 0.8333, 1.0, 0.3611], ["N", 0.6667, 0.1667, 0.3611], ["N", 0.8333, 0.5, 0.3611], ["N", 0.0, 0.8333, 0.3611], ["N", 1.0, 0.3333, 0.3611], ["H", 0.3333, 1.0, 0.3395], ["H", 0.1667, 0.1667, 0.3395], ["H", 0.3333, 0.5, 0.3395], ["H", 0.5, 0.8333, 0.3395], ["H", 0.6667, 0.6667, 0.3395], ["H", 0.6667, 0.1667, 0.3395], ["H", 0.8333, 0.5, 0.3395], ["H", 0.0, 0.8333, 0.3395], ["H", 1.0, 0.3333, 0.3395], ["Ga", 0.0006, 0.501, 0.9997], ["Ga", 0.1671, 0.8332, 0.0016], ["Ga", 0.9994, 0.0013, 0.9987], ["Ga", 0.1639, 0.3339, 0.9999], ["Ga", 0.3346, 0.6687, 0.0003], ["Ga", 0.3298, 0.1559, 0.9991], ["Ga", 0.4986, 0.4992, 0.0066], ["Ga", 0.6663, 0.8374, 0.9977], ["Ga", 0.5013, 0.0004, 0.0002], ["Ga", 0.6646, 0.3348, 0.9981], ["Ga", 0.8369, 0.668, 0.9994], ["Ga", 0.8311, 0.1675, 0.9988], ["N", 0.1665, 0.6652, 0.0141], ["N", 0.335, 0.9968, 0.0148], ["N", 0.1685, 0.1675, 0.0125], ["N", 0.332, 0.4996, 0.0142], ["N", 0.5019, 0.8338, 0.0135], ["N", 0.4951, 0.3295, 0.0133], ["N", 0.6674, 0.6691, 0.0122], ["N", 0.8321, 0.0017, 0.0129], ["N", 0.6657, 0.1685, 0.0132], ["N", 0.8328, 0.5008, 0.0133], ["N", 0.0009, 0.8363, 0.0138], ["N", 0.9963, 0.3326, 0.0136], ["Ga", 0.1662, 0.6661, 0.0551], ["Ga", 0.334, 0.9995, 0.0554], ["Ga", 0.1669, 0.1665, 0.0542], ["Ga", 0.3314, 0.4997, 0.0557], ["Ga", 0.5007, 0.8338, 0.0547], ["Ga", 0.4994, 0.3308, 0.0553], ["Ga", 0.6689, 0.6694, 0.055], ["Ga", 0.8335, 0.0009, 0.0543], ["Ga", 0.667, 0.167, 0.0545], ["Ga", 0.8334, 0.5, 0.0545], ["Ga", 0.0005, 0.8344, 0.0548], ["Ga", 0.9985, 0.333, 0.0547], ["N", 0.0, 0.5, 0.0686], ["N", 0.1667, 0.8333, 0.0686], ["N", 0.0, 0.0, 0.0686], ["N", 0.1667, 0.3333, 0.0686], ["N", 0.3333, 0.6667, 0.0686], ["N", 0.3333, 0.1667, 0.0686], ["N", 0.5, 0.5, 0.0686], ["N", 0.6667, 0.8333, 0.0686], ["N", 0.5, 0.0, 0.0686], ["N", 0.6667, 0.3333, 0.0686], ["N", 0.8333, 0.6667, 0.0686], ["N", 0.8333, 0.1667, 0.0686], ["Ga", 0.0, 0.5, 0.1101], ["Ga", 0.1667, 0.8333, 0.1101], ["Ga", 0.0, 0.0, 0.1101], ["Ga", 0.1667, 0.3333, 0.1101], ["Ga", 0.3333, 0.6667, 0.1101], ["Ga", 0.3333, 0.1667, 0.1101], ["Ga", 0.5, 0.5, 0.1101], ["Ga", 0.6667, 0.8333, 0.1101], ["Ga", 0.5, 0.0, 0.1101], ["Ga", 0.6667, 0.3333, 0.1101], ["Ga", 0.8333, 0.6667, 0.1101], ["Ga", 0.8333, 0.1667, 0.1101], ["N", 0.1667, 0.6667, 0.1237], ["N", 0.3333, 1.0, 0.1237], ["N", 0.1667, 0.1667, 0.1237], ["N", 0.3333, 0.5, 0.1237], ["N", 0.5, 0.8333, 0.1237], ["N", 0.5, 0.3333, 0.1237], ["N", 0.6667, 0.6667, 0.1237], ["N", 0.8333, 1.0, 0.1237], ["N", 0.6667, 0.1667, 0.1237], ["N", 0.8333, 0.5, 0.1237], ["N", 0.0, 0.8333, 0.1237], ["N", 1.0, 0.3333, 0.1237], ["Ga", 0.1667, 0.6667, 0.1652], ["Ga", 0.3333, 1.0, 0.1652], ["Ga", 0.1667, 0.1667, 0.1652], ["Ga", 0.3333, 0.5, 0.1652], ["Ga", 0.5, 0.8333, 0.1652], ["Ga", 0.5, 0.3333, 0.1652], ["Ga", 0.6667, 0.6667, 0.1652], ["Ga", 0.8333, 1.0, 0.1652], ["Ga", 0.6667, 0.1667, 0.1652], ["Ga", 0.8333, 0.5, 0.1652], ["Ga", 0.0, 0.8333, 0.1652], ["Ga", 1.0, 0.3333, 0.1652], ["N", 0.0, 0.5, 0.1788], ["N", 0.1667, 0.8333, 0.1788], ["N", 0.0, 0.0, 0.1788], ["N", 0.1667, 0.3333, 0.1788], ["N", 0.3333, 0.6667, 0.1788], ["N", 0.3333, 0.1667, 0.1788], ["N", 0.5, 0.5, 0.1788], ["N", 0.6667, 0.8333, 0.1788], ["N", 0.5, 0.0, 0.1788], ["N", 0.6667, 0.3333, 0.1788], ["N", 0.8333, 0.6667, 0.1788], ["N", 0.8333, 0.1667, 0.1788], ["Ga", 0.0, 0.5, 0.2203], ["Ga", 0.1667, 0.8333, 0.2203], ["Ga", 0.0, 0.0, 0.2203], ["Ga", 0.1667, 0.3333, 0.2203], ["Ga", 0.3333, 0.6667, 0.2203], ["Ga", 0.3333, 0.1667, 0.2203], ["Ga", 0.5, 0.5, 0.2203], ["Ga", 0.6667, 0.8333, 0.2203], ["Ga", 0.5, 0.0, 0.2203], ["Ga", 0.6667, 0.3333, 0.2203], ["Ga", 0.8333, 0.6667, 0.2203], ["Ga", 0.8333, 0.1667, 0.2203], ["N", 0.1667, 0.6667, 0.2339], ["N", 0.3333, 1.0, 0.2339], ["N", 0.1667, 0.1667, 0.2339], ["N", 0.3333, 0.5, 0.2339], ["N", 0.5, 0.8333, 0.2339], ["N", 0.5, 0.3333, 0.2339], ["N", 0.6667, 0.6667, 0.2339], ["N", 0.8333, 1.0, 0.2339], ["N", 0.6667, 0.1667, 0.2339], ["N", 0.8333, 0.5, 0.2339], ["N", 0.0, 0.8333, 0.2339], ["N", 1.0, 0.3333, 0.2339], ["H", 0.3333, 1.0, 0.2555], ["H", 0.1667, 0.1667, 0.2555], ["H", 0.3333, 0.5, 0.2555], ["H", 0.5, 0.8333, 0.2555], ["H", 0.6667, 0.6667, 0.2555], ["H", 0.6667, 0.1667, 0.2555], ["H", 0.8333, 0.5, 0.2555], ["H", 0.0, 0.8333, 0.2555], ["H", 1.0, 0.3333, 0.2555], ["N", 0.8281, 0.6611, 0.6366], ["Zr", 0.6563, 0.1513, 0.6607], ["O", 0.1628, 0.5835, 0.8521], ["O", 0.7152, 0.6869, 0.9066], ["O", 0.2979, 0.4197, 0.841], ["O", 0.362, 0.0096, 0.7745], ["O", 0.8354, 0.0057, 0.914], ["O", 0.8624, 0.2725, 0.6866], ["O", 0.1627, 0.4246, 0.6824], ["O", 0.3455, 0.115, 0.9616], ["O", 0.235, 0.7403, 0.7394], ["O", 0.9049, 0.2627, 0.8411], ["O", 0.5632, 0.151, 0.8331], ["Zr", 0.0217, 0.6937, 0.9341], ["O", 0.6226, 0.9317, 0.8058], ["Zr", 0.747, 0.5673, 0.8809], ["O", 0.6024, 0.382, 0.9012], ["O", 0.797, 0.9301, 0.8518], ["Zr", 0.2977, 0.3549, 0.8834], ["O", 0.2482, 0.4327, 0.735], ["O", 0.7047, 0.191, 0.9065], ["Zr", 0.2075, 0.5235, 0.9347], ["O", 0.6263, 0.5861, 0.8487], ["O", 0.6296, 0.2747, 0.691], ["Zr", 0.8632, 0.8469, 0.6534], ["Zr", 0.2831, 0.5648, 0.8164], ["Zr", 0.9924, 0.6515, 0.662], ["O", 0.9917, 0.0123, 0.9604], ["O", 0.1765, 0.8303, 0.6368], ["O", 0.0191, 0.3669, 0.9136], ["O", 0.5715, 0.9695, 0.686], ["Zr", 0.9604, 0.1187, 0.8466], ["Y", 0.4281, 0.9342, 0.8144], ["O", 0.7488, 0.3865, 0.858], ["Y", 0.0585, 0.6786, 0.7713], ["O", 0.0065, 0.8413, 0.679], ["O", 0.3028, 0.9538, 0.6881], ["Zr", 0.5887, 0.8257, 0.709], ["O", 0.6639, 0.314, 0.6348], ["Zr", 0.3521, 0.5121, 0.6596], ["N", 0.3088, 0.3185, 0.9244], ["Zr", 0.3368, 0.7392, 0.8808], ["O", 0.1789, 0.8289, 0.9628], ["Zr", 0.3445, 0.9325, 0.9348], ["O", 0.4733, 0.5725, 0.8005], ["O", 0.1297, 0.4143, 0.7927], ["Zr", 0.6536, 0.5916, 0.7713], ["Zr", 0.5673, 0.2152, 0.8743], ["O", 0.6944, 0.7616, 0.7415], ["Zr", 0.3257, 0.3051, 0.7203], ["O", 0.291, 0.8645, 0.8539], ["Zr", 0.6708, 0.0067, 0.9309], ["O", 0.5124, 0.4308, 0.7474], ["O", 0.7278, 0.3053, 0.7571], ["Zr", 0.7206, 0.9328, 0.7707], ["O", 0.1585, 0.6684, 0.682], ["O", 0.6823, 0.8575, 0.9586], ["O", 0.4168, 0.1045, 0.9082], ["O", 0.0099, 0.8466, 0.916], ["Y", 0.6321, 0.4494, 0.6646], ["O", 0.0003, 0.5114, 0.96], ["O", 0.0968, 0.8914, 0.7449], ["O", 0.0507, 0.0924, 0.8128], ["Zr", 0.3683, 0.8363, 0.663], ["Zr", 0.4616, 0.2748, 0.9343], ["O", 0.757, 0.8338, 0.6887], ["Y", 0.7836, 0.3451, 0.8132], ["O", 0.1004, 0.8562, 0.804], ["O", 0.443, 0.4335, 0.6871], ["O", 0.2482, 0.7187, 0.8016], ["N", 0.4062, 0.6814, 0.691], ["O", 0.9607, 0.5536, 0.8098], ["Zr", 0.8062, 0.3748, 0.7173], ["O", 0.3487, 0.6723, 0.6346], ["O", 0.3378, 0.6542, 0.9623], ["Zr", 0.0052, 0.3297, 0.6546], ["O", 0.4493, 0.7386, 0.8431], ["Zr", 0.0667, 0.3026, 0.7588], ["O", 0.8608, 0.6962, 0.9611], ["N", 0.0195, 0.0157, 0.636], ["O", 0.8801, 0.1224, 0.7633], ["O", 0.5084, 0.9852, 0.9606], ["Zr", 0.2902, 0.9475, 0.7319], ["Y", 0.0502, 0.1831, 0.93], ["Zr", 0.4613, 0.3995, 0.8249], ["O", 0.1984, 0.163, 0.6912], ["O", 0.143, 0.3528, 0.9623], ["O", 0.3841, 0.1614, 0.7302], ["Y", 0.8836, 0.7645, 0.7201], ["O", 0.3355, 0.1658, 0.6344], ["Y", 0.5137, 0.2442, 0.7675], ["O", 0.4881, 0.8966, 0.907], ["Zr", 0.8113, 0.3465, 0.9374], ["O", 0.6321, 0.4304, 0.7993], ["O", 0.8406, 0.625, 0.7564], ["Zr", 0.8388, 0.8363, 0.9339], ["Zr", 0.6431, 0.7711, 0.832], ["O", 0.8157, 0.1764, 0.9587], ["O", 0.1632, 0.1838, 0.755], ["O", 0.5057, 0.5146, 0.6339], ["Zr", 0.1972, 0.0384, 0.6614], ["O", 0.8278, 0.1682, 0.6345], ["N", 0.2049, 0.7158, 0.9145], ["Zr", 0.2099, 0.5776, 0.7145], ["O", 0.3491, 0.2235, 0.8007], ["O", 0.9457, 0.6612, 0.8636], ["Y", 0.9661, 0.4358, 0.8742], ["O", 0.9931, 0.4891, 0.6356], ["O", 0.3144, 0.5498, 0.8962], ["Zr", 0.0966, 0.727, 0.8358], ["O", 0.8798, 0.5176, 0.9103], ["O", 0.0121, 0.4459, 0.736], ["O", 0.7442, 0.7816, 0.7953], ["N", 0.8447, 0.5579, 0.6948], ["N", 0.6534, 0.3448, 0.9589], ["O", 0.4236, 0.2886, 0.8616], ["N", 0.5019, 0.9933, 0.6357], ["Zr", 0.1698, 0.0564, 0.7867], ["O", 0.0967, 0.1991, 0.8795], ["O", 0.5724, 0.9153, 0.7446], ["O", 0.1819, 0.3616, 0.6324]]}, "definitions": "The barrier for holes is the channel's valence edge less the insulator's, and that for electrons is the insulator's conduction edge less the channel's. By our own rule, the glass's valence edge passes over one filled level for every 20 anions, which in oxides usually puts it 0.2 to 0.7 eV under the highest, and with nitrogen can put it further. Its conduction edge passes over up to as many empty levels that are spread over fewer than ten atoms.", "run_times": ["r²SCAN and HSE06 on the channel's crystal (4 atoms): 11 s on 16 vCPUs (Intel Xeon).", "melt, quench and vibrations of the glass with PET-MAD, 6 runs (98 atoms): 2,125 to 4,148 s each on 4 vCPUs (AMD EPYC).", "r²SCAN relaxation of the glass in the DFT code, 6 runs (98 atoms): 139 to 574 s each on 16 vCPUs (Intel Xeon).", "levels of the glass in the DFT code, once with HSE06 and twice with dielectric-dependent PBE0, 6 runs (98 atoms): 274 to 1,052 s each on 16 vCPUs (Intel Xeon).", "melt and quench of the insulator on the channel with PET-MAD, 10 runs (289 atoms): 1,428 to 4,522 s each on 16 vCPUs (AMD EPYC).", "r²SCAN relaxation of the stack in the DFT code, 10 runs (379 atoms): 509 to 1,255 s each on 16 vCPUs (Intel Xeon)."]}